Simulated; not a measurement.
{"formula": "MgZnRhO4", "space_group": "Imma", "property": "surface energy and work function", "of": {"face": "(1 0 1)", "terminations": ["Mg, with Zn at 0.68 Å beneath it as cut", "Zn, with 4 O at 0.62 Å beneath it as cut"]}, "method": {"name": "r²SCAN on a slab", "program": "dft", "known_error": "In our r²SCAN tests on four faces of Fe and Ni, work functions were 0.25 to 1.0 eV too low, and Fe's mean surface energy matched measurement; other magnets' are untested."}, "notes": ["The slab was started in the crystal's magnetic order, and no other was tried at the face.", "The surface stress is rough: in our test on one face of a metal, it went from 0.8 to 1.9 N/m with the mesh and the thickness.", "The moments are sizes, for each element's outermost atoms, however deep those lie. Each is within a sphere whose radius is about 0.4 of its atom's shortest bond, so a change in that bond at the face changes the value by that alone.", "The cut breaks 9.6 Mg–O (2.05 to 2.08 Å) and 6.4 Zn–O (2.01 Å) bonds per nm², for the two new faces together.", "The slab's two sides differ, so its energy and stress are their means, and any pair of numbers is in the order of the terminations.", "The slab is bare and stoichiometric. A learned potential (PET-OMat) chose its cut and starting positions, from which r²SCAN relaxed it, with its middle held. A reconstruction may have been missed, and no other thickness was tried.", "The remaining notes are on the crystal's structure and ground state.", "Without a U, r²SCAN can turn an insulating oxide or halide with moments into a metal.", "r²SCAN can give a metal moments that are too large, or that the real one lacks, and can choose the wrong order."], "caution": "The crystal's structure or ground state is in some doubt; see the notes after the results.", "structure": {"cell": {"a": 5.886, "b": 6.082, "c": 8.403}, "sites": [["Mg", "4c", 0.25, 0.25, 0.25], ["Zn", "4e", 0, 0.25, 0.6413], ["Rh", "4a", 0, 0, 0], ["O", "8h", 0, 0.0172, 0.2339], ["O", "8i", 0.2278, 0.25, 0.0025]], "relaxed_in": "r²SCAN", "starting_structure": "a calculated one from the Alexandria database", "slab": {"atoms": 42, "thickness_A": 14.5, "surface_cell": {"a": 5.96, "b": 5.96, "gamma": 118.7}}}, "values": {"mean_surface_energy_J_per_m2": 1.36, "work_function_eV": [1.96, 6.06], "mean_tensile_surface_stress_averaged_over_directions_N_per_m": -1.6, "outer_atoms_move_out_from_slab_middle_A": [{"Mg": -0.21}, {"Zn": -0.44}], "moment_within_spheres_of_topmost_atoms_μB": [{"Rh": 0.26}, {"Rh": 0.66}], "their_moment_within_spheres_in_the_crystal_μB": [{"Rh": 0.51}, {"Rh": 0.51}]}, "ground_state": {"method": "r²SCAN", "program": "dft", "energy_above_hull_meV_per_atom": 15, "magnetic_order": "antiferromagnetic", "kind_of_order_is_decided_in_this_method": false}, "notes_on_the_results": {"notes": ["Another cut of this face gives 1.29 J/m².", "The remaining notes are on the crystal's structure and ground state.", "The magnetic order is undecided, since the lowest states are too close to rank with confidence.", "The ground state leaves out spin–orbit coupling, which is strong on Rh, and can change or remove the moments, and with them the order and any gap."]}, "run_times": {"this_property": ["The learned potential PET-OMat, first guess at the structure, which DFT may not use (14 atoms): 10 s on 4 vCPUs (AMD EPYC).", "The learned potential PET-OMat, screening and relaxations of candidate slabs, 3 runs (at most 96 atoms): from 3.8 min (1 face) to 6.6 min (12 faces) on 16 vCPUs (AMD EPYC), summing to 15 min.", "r²SCAN relaxation in a fixed cell, 7 runs (spin-polarised, cell with vacuum): from 1.7 min (42 atoms, 49 k-points, 6 steps) to 11 min (84 atoms, 25 k-points, 9 steps) on 16 vCPUs, summing to 38 min.", "r²SCAN single point, 14 runs (spin-polarised): from 48 s (14 atoms, 1,400 k-points) to 9.5 min (84 atoms, 60 k-points, cell with vacuum) on 16 vCPUs, summing to 49 min.", "r²SCAN single point with band energies (84 atoms, 49 k-points, bands at 20 k-points, spin-polarised, cell with vacuum): 22 min on 16 vCPUs (Intel Xeon).", "Together these used 33 vCPU-hours.", "These runs were for 7 cuts of its faces together."]}}